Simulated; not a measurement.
{"formula": "CuSe3I", "space_group": "R-3m", "property": "effective masses", "method": {"name": "r²SCAN+rVV10 without spin–orbit coupling or phonons, as the bare bands' conductivity masses, averaged over each edge's carriers at 300 K", "program": "The DFT code and BoltzTraP2 26.3.1", "known_error": "We have no test on bands as narrow as its holes', whose masses depend strongly on the functional, and whose real carriers often hop as small polarons, while in our tests the electrons' masses of 12 semiconductors were 8% off HSE06's."}, "notes": ["A carrier's mass is the harmonic mean over directions.", "The distance to the next band is the least at one k-point, among the states within 0.1 eV of the edge.", "Spin–orbit coupling on its heavy atoms can change the masses markedly.", "Coordinates of k are in the reciprocal axes of the conventional cell.", "The remaining notes are on the crystal's structure and ground state.", "r²SCAN+rVV10 puts Cu's and Ag's filled d levels too high, so such a compound's gap is typically 0.6 to 1.1 eV too narrow, and can close."], "structure": {"cell": {"a": 14.045, "c": 14.22}, "sites": [["Cu", "18h", 0.1649, 0.8351, 0.2207], ["Se", "18h", 0.0866, 0.9134, 0.1186], ["Se", "18h", 0.087, 0.913, 0.5404], ["Se", "18h", 0.088, 0.912, 0.8062], ["I", "18f", 0.3501, 0, 0]], "relaxed_in": "r²SCAN+rVV10", "starting_structure": "a measured one from the Crystallography Open Database"}, "values": {"electron_mass_mₑ": 0.48, "electron_masses_by_direction_mₑ": {"in the ab plane": 0.44, "along c": 0.58}, "electron_density_of_states_mass_mₑ": 0.99, "effective_density_of_conduction_states_at_300_K_per_cm3": 2.5e+19, "conduction_bottom_at": "zone-boundary point k = (0.5, 0.5, 0)", "distance_to_the_next_conduction_band_eV": 0.31, "hole_mass_mₑ": 3.5, "hole_masses_by_direction_mₑ": {"in the ab plane": 10, "along c": 1.5}, "hole_density_of_states_mass_mₑ": 5.9, "effective_density_of_valence_states_at_300_K_per_cm3": 3.6e+20, "valence_top_at": "zone-boundary point k = (0, 1, 0.5)", "distance_to_the_next_valence_band_eV": 0.0}, "ground_state": {"method": "r²SCAN+rVV10", "program": "dft", "energy_above_hull_meV_per_atom": 0, "magnetic_order": "none"}, "run_times": {"this_property": ["r²SCAN+rVV10 single point with band energies, 7 runs (30 atoms, 3×3×3 k-mesh): from 9 s (bands at 1 k-point) to 3.4 min (bands at 320 k-points) on 16 vCPUs (AMD EPYC), summing to 9.9 min.", "BoltzTraP2, band interpolation and Boltzmann transport (30 atoms, 14 bands, 334 irreducible k-points): 8 s on 4 vCPUs (Intel Xeon).", "Together these used 2.6 vCPU-hours."]}}